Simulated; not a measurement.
{"formula": "Na5MnS4", "space_group": "Pmmn", "property": "electric field gradients and quadrupole couplings", "method": {"name": "r²SCAN", "program": "dft", "known_error": "In our tests on 74 crystals, none a known magnet or with a U, 83 quadrupole couplings lay typically 10% from the measured ones, but small ones can be far off, and in four salts with nearly degenerate d orbitals Fe's Mössbauer splittings were mostly 1.6 to 3 times too large."}, "notes": ["The gradients are for atoms at rest. Vzz is the tensor's principal value of largest size. A coupling is the size of eQVzz/h, for the isotope's tabulated quadrupole moment Q (Stone, IAEA, INDC(NDS)-0833, 2021). A site's number counts its element's sites in the structure's order.", "The gradients are those of the magnetic state, whose order, uneven filling of the orbitals or slight distortion can give a site a gradient or an asymmetry that the structure's symmetry forbids. Where it makes a site's atoms differ, the largest is given. An NQR line leaves out the hyperfine field of that order, which would split it.", "The remaining notes are on the crystal's structure and ground state.", "r²SCAN can choose the wrong magnetic order, or give one to a crystal that really has none."], "caution": "The crystal's structure or ground state is in some doubt; see the notes after the results.", "values": {"sites": {"Na1": {"Vzz_1e21_V_per_m2": -0.47, "asymmetry": 0.66, "Vzz_axis": "along a", "isotope": "23Na", "quadrupole_coupling_size_MHz": 1.17, "highest_NQR_line_MHz": 0.627}, "Na2": {"Vzz_1e21_V_per_m2": 0.87, "asymmetry": 0.49, "Vzz_axis": "at 69° to its shortest bond (to S)", "isotope": "23Na", "quadrupole_coupling_size_MHz": 2.19, "highest_NQR_line_MHz": 1.14}, "Mn": {"Vzz_1e21_V_per_m2": -0.8, "asymmetry": 0.64, "isotope": "55Mn", "quadrupole_coupling_size_MHz": 6.4, "highest_NQR_line_MHz": 1.8}, "S1": {"Vzz_1e21_V_per_m2": 6.16, "asymmetry": 0.41, "isotope": "33S", "quadrupole_coupling_size_MHz": 10.3, "highest_NQR_line_MHz": 5.31}, "S2": {"Vzz_1e21_V_per_m2": 6.09, "asymmetry": 0.25, "isotope": "33S", "quadrupole_coupling_size_MHz": 10.2, "highest_NQR_line_MHz": 5.16}}}, "structure": {"origin_choice": 2, "cell": {"a": 8.756, "b": 8.914, "c": 6.206}, "sites": [["Na", "2a", 0.25, 0.25, 0.161], ["Na", "8g", 0.0174, 0.5511, 0.2561], ["Mn", "2b", 0.25, 0.75, 0.7734], ["S", "4e", 0.25, 0.5213, 0.9518], ["S", "4f", 0.5146, 0.25, 0.3976]], "relaxed_in": "r²SCAN", "starting_structure": "a calculated one from the Alexandria database"}, "ground_state": {"method": "r²SCAN", "program": "dft", "energy_above_hull_meV_per_atom": 53, "magnetic_order": "ferromagnetic"}, "notes_on_the_results": {"notes": ["The remaining notes are on the crystal's structure and ground state.", "Without a U, the gap in r²SCAN of a compound with moments on an open d shell can be several times too narrow."]}, "run_times": {"this_property": ["r²SCAN single point with electric field gradients (20 atoms, 128 k-points, spin-polarised): 40 s on 16 vCPUs (Intel Xeon)."]}}